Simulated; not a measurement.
{"formula": "PbZn2F6", "space_group": "P-31m", "property": "Bader charges", "method": {"name": "r²SCAN, with Bader's analysis of the density", "program": "our DFT code", "known_error": "In our tests on over 100 crystals, our DFT code's and VASP's mean charges of an element differed by 0.01 e in the median, and by about 0.3 e at most, in perchlorates, where our DFT code's match a calculation with all the electrons."}, "notes": ["A Bader charge is not an oxidation state: in a salt it's usually smaller, and in an alloy it also counts how the atoms share the space.", "Our own script averages the atoms' charges, and gives any maximum of the density on a bond between two like atoms of a non-metal or metalloid to those atoms.", "The values leave out spin–orbit coupling.", "The remaining notes are on the crystal's structure and ground state.", "Without spin–orbit coupling, the gap in r²SCAN of a halide of Tl or Pb is typically about 10% too narrow.", "With spin–orbit coupling a gap in r²SCAN is usually too narrow, so it needn't be nearer the real one than the gap without."], "structure": {"cell": {"a": 5.344, "c": 5.24}, "sites": [["Pb", "1a", 0, 0, 0], ["Zn", "2d", "1/3", "2/3", 0.5], ["F", "6k", 0.3683, 0, 0.2871]], "relaxed_in": "r²SCAN", "starting_structure": "a calculated one from the Alexandria database"}, "values": {"mean_charges_e": {"Pb": 1.66, "Zn": 1.51, "F": -0.78}, "mean_basin_volumes_Å3": {"Pb": 22.3, "Zn": 8.6, "F": 15.0}}, "ground_state": {"method": "r²SCAN", "program": "our DFT code", "energy_above_hull_meV_per_atom": 10, "magnetic_order": "none"}, "run_times": {"this_property": ["Our DFT code, r²SCAN single point with Bader charges (9 atoms, 7×7×7 k-mesh): 24 s on 4 vCPUs (Intel Xeon)."]}}